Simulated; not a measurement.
{"material": "amorphous SiO₂/largely crystalline HfO₂ with an oxide layer of 50% Ga and 50% Sc, at 3.6×10¹⁴ cations/cm²", "family": "thinner and thicker dipole layers between amorphous silica and largely crystalline hafnia", "design": {"dopant": "Sc", "codopant": "Ga", "share": 50, "cations": 4}, "added_cations_1e14_per_cm2": {"Ga": 1.81, "Sc": 1.81}, "method": "Learned potentials made this structure. NEP89 quenched the two films, and PET-MAD relaxed them, and then, with every mass set to 25 u, melted the middle of the stack at 5000 K, held it at 3200 K for 4.5 ps, cooled it to 1400 K in 9 ps and then to 100 K, and relaxed it. r²SCAN at 500 eV (PAW, Γ point, dipole correction) then relaxed it for up to 12 steps, towards 0.12 eV/Å. Atoms tagged 0 stayed where the potentials put them, and those tagged 2 moved as one body. The undoped stacks' and crystalline oxides' values were calculated beforehand in the DFT code, with the same PAW files. A threshold shift is the vacuum step of a blank, which is the same stack with a layer of HfO₂, less this stack's. The blank's layer has as many cations as this one. What HSE06 adds to the blank is taken from a blank with eight. No cell was tested for whether bonds still join the silica to the hafnia.", "check_against_measurements": "At this dose the method failed its check. With La, Al and Y, mean shifts from the blank were 0.165 V off, where predicting no shift gives 0.166, though the three came out in the measured order. From the stack with no layer, which wasn't the check's zero, they were 0.05 V off. The measured values were interpolated or scaled from other doses, and the other elements and quantities are unchecked at this one. No measured shift was compared for Ga. Measured with Sc alone, in other stacks: −0.05 V for a whole film of its oxide, with fixed charge taken out (Adachi et al., ECS Transactions 11(4), 157, 2007).", "limits": "There is no silicon channel, gate metal or fixed charge, and the layer was put at the interface by hand. The potentials have no explicit long-range electrostatics. PET-MAD's energies favour large dipoles more than r²SCAN's do, so it probably exaggerates differences between layers. The slab's free faces can set its gap. The melt's height is fixed by an assumed volume for each oxide, which the added thickness mostly repeats.", "note": "This is one small glass. Its step scatters from glass to glass by 0.6 to 1.2 V, depending on the layer, so only the mean of many is a prediction. A state's shares are as the DFT code divides it among the atoms, and another division would give other shares.", "zero_of_the_shifts": "The blank only adds HfO₂ to HfO₂, which should shift nothing, yet its vacuum step lies 0.21 ± 0.05 V from that of the stack with no layer, for an unknown cause. So the zero of these shifts is unsure by about that much, and those from the blank were mostly more negative than the measured ones. This layer's mean shift is negative from the blank and positive from the stack with no layer, so the calculation doesn't show which way it moves a threshold.", "threshold_shift_of_all_cells_V": {"mean": -0.055, "standard_error": 0.077, "cells": 127, "mean_from_the_stack_with_no_layer": 0.153}, "r2SCAN": {"vacuum_step_hafnia_less_silica_eV": -1.537, "slab_gap_eV": 4.453, "highest_filled_state_shares": {"O": 0.95, "Si": 0.04, "Hf": 0.01, "Sc": 0.01, "Ga": 0.0}, "lowest_empty_state_shares": {"O": 0.4, "Si": 0.0, "Hf": 0.58, "Sc": 0.0, "Ga": 0.01}, "threshold_shift_V": 0.027, "largest_force_left_eV_per_angstrom": 0.11, "dopants": {"Ga": {"effective_coordination_number": 4.4, "oxygen_bond_angstrom": 1.897, "share_of_its_oxygens_on_Si": 0.22, "share_of_its_oxygens_on_Hf": 0.78}, "Sc": {"effective_coordination_number": 3.83, "oxygen_bond_angstrom": 2.049, "share_of_its_oxygens_on_Si": 0.4, "share_of_its_oxygens_on_Hf": 0.6}}, "Si_O_Si_bridges": 44, "oxygens_on_one_Si": 8, "O_O_bonds": 0}, "structure_from_the_learned_potentials": {"cell_angstrom": [10.5, 10.5, 28.0], "elements": "O O O O O O Si O Si Si Si O O O O O Si Si Si O O O O O O Si Si Si O O O Si O O O O Si O O O O Si O O O O Si Si O O Si Si O O Si O O O O O Si Si Si Si O O O Si O O O Si O O Hf O O Hf O Hf O O O Hf O Hf O O O O Hf O Hf Hf Hf Hf O O O O O O Hf O O O Hf O Hf O O O O Hf O O Hf Hf O O O Hf O O Hf O Hf O O O Hf Hf O O O Hf Hf O O O O Hf O O O O Sc O Ga Sc O Ga O O", "tags": "1011100110110100010100100110001000010111100100001000111100111110010101012111221222212211122121112112112221111211222212122112211221112212211122211111111111", "positions_angstrom": [[7.901, 2.669, 9.922], [5.072, 6.774, 6.637], [5.741, 5.922, 9.999], [8.078, 4.343, 11.955], [1.485, 8.342, 11.967], [7.881, 7.636, 6.3], [1.552, 8.604, 6.642], [5.892, 8.495, 10.868], [4.177, 5.537, 9.945], [4.148, 9.952, 6.475], [8.32, 0.128, 11.917], [3.446, 6.733, 10.79], [2.979, 3.093, 6.544], [3.652, 2.296, 12.653], [3.766, 5.393, 8.367], [9.77, 1.144, 8.732], [4.413, 2.364, 6.776], [5.724, 9.026, 12.414], [8.202, 1.289, 9.136], [3.926, 4.1, 10.662], [1.189, 4.68, 8.126], [5.832, 3.13, 6.468], [1.893, 0.356, 12.277], [2.469, 7.542, 7.507], [9.342, 5.638, 5.579], [1.95, 6.883, 11.435], [3.471, 0.738, 12.072], [9.357, 4.074, 6.026], [6.7, 7.83, 8.492], [0.802, 9.751, 7.506], [1.079, 6.52, 10.108], [0.252, 5.694, 8.987], [4.373, 0.968, 5.928], [9.897, 6.681, 7.987], [2.63, 5.498, 6.044], [7.999, 6.833, 10.716], [3.447, 0.871, 8.929], [9.813, 10.057, 12.226], [0.693, 9.868, 10.071], [5.972, 2.717, 11.678], [9.927, 6.06, 12.372], [7.42, 2.819, 6.748], [1.883, 1.278, 8.746], [4.905, 4.719, 13.033], [0.444, 3.66, 5.938], [4.423, 2.023, 8.364], [1.805, 4.212, 6.669], [0.62, 0.262, 8.745], [8.331, 1.756, 12.399], [3.784, 10.035, 8.068], [9.432, 7.019, 6.447], [6.34, 7.835, 6.914], [4.555, 10.174, 12.626], [9.667, 4.93, 9.937], [6.593, 7.302, 10.031], [2.098, 6.026, 12.854], [8.34, 2.939, 5.34], [7.462, 1.465, 7.681], [3.505, 6.503, 17.324], [3.763, 0.723, 10.484], [4.605, 3.524, 12.036], [8.915, 5.581, 11.231], [2.689, 10.05, 15.737], [3.541, 6.37, 7.092], [8.438, 3.956, 7.424], [7.945, 0.152, 10.294], [2.795, 9.296, 5.77], [7.542, 2.904, 11.467], [5.598, 9.187, 6.35], [7.167, 9.814, 12.687], [0.24, 7.899, 5.903], [0.827, 9.783, 11.67], [7.738, 3.044, 20.642], [6.428, 1.338, 18.921], [2.036, 6.667, 18.584], [6.328, 4.947, 18.344], [7.737, 10.045, 20.643], [3.899, 1.291, 21.139], [3.575, 2.776, 16.958], [1.234, 6.54, 22.235], [7.782, 1.293, 22.6], [10.266, 6.542, 20.841], [10.265, 3.041, 20.843], [7.556, 3.086, 18.404], [2.529, 4.79, 22.611], [1.234, 3.04, 22.235], [9.176, 9.834, 17.147], [6.291, 8.114, 18.319], [8.864, 1.312, 18.789], [7.781, 4.792, 22.598], [6.489, 3.039, 22.229], [3.584, 8.39, 18.923], [9.151, 4.791, 21.127], [5.065, 1.306, 17.507], [4.673, 4.726, 17.052], [7.553, 10.014, 18.445], [0.088, 1.29, 22.655], [6.083, 2.97, 16.906], [8.776, 8.272, 19.073], [5.342, 1.289, 22.66], [10.015, 4.941, 15.071], [0.944, 3.399, 13.712], [1.235, 10.039, 22.235], [0.087, 4.791, 22.657], [2.488, 6.544, 20.653], [1.081, 2.95, 16.599], [2.235, 3.039, 18.506], [8.864, 4.761, 18.944], [2.415, 2.89, 15.061], [10.264, 10.04, 20.844], [9.943, 1.276, 15.115], [3.678, 10.224, 17.098], [5.012, 10.04, 20.848], [6.488, 6.539, 22.228], [2.529, 1.293, 22.612], [5.341, 8.289, 22.66], [4.687, 8.149, 17.011], [9.152, 1.29, 21.127], [2.871, 0.902, 14.886], [2.486, 3.045, 20.652], [7.739, 6.544, 20.642], [10.054, 5.01, 17.109], [0.679, 6.794, 17.035], [2.529, 8.292, 22.609], [3.901, 8.29, 21.138], [3.644, 1.304, 19.06], [7.497, 6.54, 18.586], [5.341, 4.79, 22.66], [7.781, 8.292, 22.597], [8.959, 3.108, 16.858], [2.234, 10.08, 18.614], [10.171, 1.188, 17.082], [0.087, 8.289, 22.657], [5.012, 3.04, 20.848], [5.408, 6.464, 15.943], [6.488, 10.039, 22.229], [9.152, 8.29, 21.127], [1.279, 10.111, 16.594], [6.177, 10.197, 16.944], [8.732, 6.613, 17.056], [5.013, 6.539, 20.846], [3.899, 4.79, 21.139], [2.486, 10.046, 20.653], [3.68, 4.548, 18.916], [0.992, 8.484, 18.808], [1.083, 1.292, 18.64], [9.552, 2.934, 14.451], [3.455, 4.598, 15.258], [10.008, 8.189, 17.574], [4.356, 6.266, 14.108], [5.382, 7.778, 13.341], [0.561, 5.276, 13.56], [1.093, 4.777, 18.526], [3.316, 8.607, 15.354]]}, "structure_after_r2SCAN": {"cell_angstrom": [10.5, 10.5, 28.0], "elements": "O O O O O O Si O Si Si Si O O O O O Si Si Si O O O O O O Si Si Si O O O Si O O O O Si O O O O Si O O O O Si Si O O Si Si O O Si O O O O O Si Si Si Si O O O Si O O O Si O O Hf O O Hf O Hf O O O Hf O Hf O O O O Hf O Hf Hf Hf Hf O O O O O O Hf O O O Hf O Hf O O O O Hf O O Hf Hf O O O Hf O O Hf O Hf O O O Hf Hf O O O Hf Hf O O O O Hf O O O O Sc O Ga Sc O Ga O O", "tags": "1011100110110100010100100110001000010111100100001000111100111110010101012111221222212211122121112112112221111211222212122112211221112212211122211111111111", "positions_angstrom": [[7.883, 2.675, 9.889], [5.072, 6.774, 6.637], [5.722, 5.89, 9.997], [8.056, 4.312, 11.912], [1.448, 8.302, 11.967], [7.881, 7.636, 6.3], [1.552, 8.604, 6.642], [5.858, 8.467, 10.839], [4.157, 5.511, 9.946], [4.148, 9.952, 6.475], [8.271, 0.069, 11.876], [3.432, 6.698, 10.813], [2.979, 3.093, 6.544], [3.598, 2.248, 12.637], [3.766, 5.393, 8.367], [9.77, 1.144, 8.732], [4.413, 2.364, 6.776], [5.687, 8.967, 12.391], [8.202, 1.289, 9.136], [3.876, 4.053, 10.616], [1.189, 4.68, 8.126], [5.832, 3.13, 6.468], [1.842, 0.332, 12.14], [2.469, 7.542, 7.507], [9.342, 5.638, 5.579], [1.912, 6.849, 11.416], [3.437, 0.671, 12.043], [9.357, 4.074, 6.026], [6.7, 7.83, 8.492], [0.802, 9.751, 7.506], [1.084, 6.54, 10.064], [0.252, 5.694, 8.987], [4.373, 0.968, 5.928], [9.897, 6.681, 7.987], [2.63, 5.498, 6.044], [7.973, 6.813, 10.688], [3.447, 0.871, 8.929], [9.764, 9.995, 12.145], [0.668, 9.79, 10.013], [5.924, 2.661, 11.637], [9.921, 6.067, 12.283], [7.42, 2.819, 6.748], [1.883, 1.278, 8.746], [4.902, 4.693, 12.929], [0.444, 3.66, 5.938], [4.423, 2.023, 8.364], [1.805, 4.212, 6.669], [0.62, 0.262, 8.745], [8.267, 1.719, 12.333], [3.784, 10.035, 8.068], [9.432, 7.019, 6.447], [6.34, 7.835, 6.914], [4.517, 10.113, 12.596], [9.664, 4.911, 9.91], [6.567, 7.275, 10.015], [2.03, 5.921, 12.779], [8.34, 2.939, 5.34], [7.462, 1.465, 7.681], [3.161, 6.191, 16.886], [3.792, 0.718, 10.473], [4.559, 3.479, 11.985], [8.885, 5.562, 11.186], [2.448, 9.698, 15.325], [3.541, 6.37, 7.092], [8.438, 3.956, 7.424], [7.907, 0.135, 10.26], [2.795, 9.296, 5.77], [7.484, 2.892, 11.417], [5.598, 9.187, 6.35], [7.126, 9.769, 12.662], [0.24, 7.899, 5.903], [0.78, 9.727, 11.606], [7.346, 2.696, 20.207], [6.069, 0.981, 18.492], [1.698, 6.315, 18.151], [5.982, 4.572, 17.986], [7.345, 9.697, 20.207], [3.507, 0.942, 20.704], [3.277, 2.476, 16.572], [0.842, 6.191, 21.799], [7.39, 0.944, 22.164], [9.874, 6.193, 20.405], [9.873, 2.693, 20.407], [7.217, 2.729, 17.966], [2.137, 4.442, 22.175], [0.842, 2.691, 21.8], [8.86, 9.487, 16.708], [5.948, 7.808, 18.024], [8.506, 0.964, 18.336], [7.389, 4.444, 22.162], [6.097, 2.691, 21.794], [3.22, 8.034, 18.528], [8.759, 4.442, 20.692], [4.732, 0.96, 17.074], [4.35, 4.42, 16.696], [7.227, 9.674, 18.014], [-0.304, 0.942, 22.22], [5.77, 2.619, 16.487], [8.434, 7.921, 18.631], [4.95, 0.941, 22.225], [9.778, 4.65, 14.735], [0.797, 3.208, 13.356], [0.843, 9.691, 21.8], [-0.305, 4.443, 22.221], [2.096, 6.195, 20.218], [0.793, 2.617, 16.164], [1.885, 2.685, 18.074], [8.496, 4.414, 18.519], [2.239, 2.608, 14.674], [9.872, 9.691, 20.408], [9.704, 0.956, 14.672], [3.368, 9.825, 16.731], [4.62, 9.692, 20.412], [6.096, 6.191, 21.793], [2.137, 0.945, 22.176], [4.949, 7.941, 22.225], [4.399, 7.858, 16.712], [8.76, 0.942, 20.692], [2.754, 0.594, 14.575], [2.094, 2.696, 20.216], [7.347, 6.196, 20.207], [9.72, 4.662, 16.739], [0.344, 6.439, 16.61], [2.137, 7.944, 22.174], [3.509, 7.941, 20.702], [3.282, 0.962, 18.616], [7.127, 6.191, 18.148], [4.949, 4.442, 22.225], [7.389, 7.943, 22.161], [8.652, 2.764, 16.419], [1.866, 9.734, 18.184], [9.851, 0.838, 16.624], [-0.305, 7.94, 22.222], [4.62, 2.692, 20.412], [5.196, 6.188, 15.725], [6.096, 9.69, 21.794], [8.76, 7.942, 20.691], [1.006, 9.786, 16.118], [5.848, 9.826, 16.526], [8.387, 6.268, 16.64], [4.621, 6.191, 20.41], [3.507, 4.441, 20.703], [2.094, 9.698, 20.218], [3.3, 4.243, 18.505], [0.639, 8.144, 18.35], [0.726, 0.939, 18.196], [9.381, 2.686, 14.119], [3.205, 4.332, 14.894], [9.651, 7.821, 17.123], [4.151, 6.211, 13.909], [5.334, 7.716, 13.299], [0.474, 5.085, 13.387], [0.744, 4.428, 18.122], [3.075, 8.257, 14.924]]}, "run_times": ["melt and quench of 2 cells with the learned potential PET-MAD, 64 runs (154 atoms): 1,962 to 5,348 s each on 4 vCPUs (AMD EPYC, Intel Xeon).", "r²SCAN relaxation, 128 runs (154 atoms): 89 to 797 s each on 16 vCPUs (AMD EPYC, Intel Xeon).", "HSE06 single point, 4 runs (154 atoms): 390 to 873 s each on 16 vCPUs (AMD EPYC, Intel Xeon)."]}